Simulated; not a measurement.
{"formula": "CuC2O2N2H10Cl2", "space_group": "P-1", "property": "relaxed structure and formation energy", "method": {"name": "r²SCAN+rVV10", "program": "dft", "known_error": "On molecular and organic crystals with hydrogen in our tests, none with a Hubbard U, it put 14 formation energies 0.1 eV per atom below their measured enthalpies, and made volumes 5% too small, on average. Its competing phases and elements may have used any of our builds. Put on one zero, their energies agreed within 0.13 meV per atom in nine of ten, but about one magnetic run in fifty ended in another state."}, "notes": ["The hull is built from a list of measured and predicted phases of these elements, in the same method. Most of those were relaxed by a learned potential and then loosely by DFT, which in a few left the potential's cell as it was.", "In our tests the cohesive energies of 22 transition metals missed by 0.4 eV per atom on average, and a compound carries its elements' errors in proportion.", "The formation energy leaves out zero-point energy, which matters with so much hydrogen, and in our tests those of compounds rich in N–H bonds lay 0.06 to 0.19 eV per atom below their measured enthalpies.", "An organic compound can lie far above the hull and still keep, since its bonds change only over high barriers.", "A label such as H1 counts that element's sites, in the structure's order.", "The formation energy is relative to N₂ molecules, H₂ molecules, fcc Cu, graphite, O₂ molecules and Cl₂ molecules.", "Our list of phases has no other structure of this formula, so none was compared.", "r²SCAN binds monovalent Cu in halides too weakly against divalent Cu and the metal, by 0.3 to 0.5 eV for each Cu atom in our tests against measurement. So it makes the real CuCl, CuBr and CuI unstable, and halides with less Cu too stable.", "Its gap is called direct or indirect in the zone of the magnetic cell, which is twice as large as the crystal's primitive cell and folds its bands.", "Without a U, the gap in r²SCAN+rVV10 of a compound with moments on an open d shell can be several times too narrow.", "r²SCAN+rVV10 can choose the wrong magnetic order, or give one to a crystal that really has none."], "values": {"formation_energy_eV_per_atom": -0.353, "energy_above_hull_meV_per_atom": 370, "cohesive_energy_eV_per_atom": 3.55, "band_gap_eV": 1.46, "gap_is_direct": false, "least_direct_gap_eV": 1.55, "density_g_per_cm3": 2.18, "volume_Å3_per_atom": 9.18, "magnetic_order": "antiferromagnetic", "kind_of_order_is_decided_in_this_method": true, "net_moment_μB_per_formula_unit": 0.0, "dimensions_of_bonding": 1, "is_polar": false, "nearest_neighbours_Å": {"N–H": 1.03, "H–C": 1.09, "N–O": 1.42, "N–Cu": 1.99, "Cu–Cl": 2.32}, "neighbours": {"N": "2 H at 1.03 Å (107° apart), 1 O at 1.42 Å and 1 Cu at 1.99 Å (O–N–Cu 119°)", "H1": "1 N at 1.03 Å, facing 1 Cl at 2.57 Å (N–H···Cl 143°)", "H2, H3 and H5": "1 C at 1.09 Å", "H4": "1 N at 1.03 Å, facing 1 O at 2.16 Å (N–H···O 172°)", "Cu": "2 N at 1.99 Å (180° apart) and 4 Cl (2 at 2.32 and 2 at 2.83 Å) [CuN₂Cl₄ octahedron, uneven bonds, angles 84 to 96°]", "C": "3 H at 1.09 Å and 1 O at 1.43 Å", "O": "1 N at 1.42 Å and 1 C at 1.43 Å (N–O–C 109°)", "Cl": "2 Cu at 2.32 and 2.83 Å (92° apart)"}, "shortest_distances_of_other_pairs_Å": {"Cu–O": 2.95, "Cu–Cu": 3.74}, "lowest_mixture_of_other_formulas": [{"formula": "NH4Cl", "space_group": "P-43m", "share_of_atoms": 0.632, "formation_energy_eV_per_atom": -0.706, "structure_is_from": "the Materials Project"}, {"formula": "H2O", "space_group": "R-3", "share_of_atoms": 0.158, "formation_energy_eV_per_atom": -1.067, "structure_is_from": "the Materials Project"}, {"formula": "CO2", "space_group": "Pa-3", "share_of_atoms": 0.079, "formation_energy_eV_per_atom": -1.384, "structure_is_from": "the Materials Project"}, {"formula": "C", "share_of_atoms": 0.079}, {"formula": "Cu", "share_of_atoms": 0.053}], "energy_above_that_mixture_meV_per_atom": 370}, "measured": ["Measured at 150 K: a = 3.787 Å, b = 5.683 Å, c = 8.708 Å, α = 99.85°, β = 98.56° and γ = 91.57° (Chalmers et al., CrystEngComm, 2018; COD 7232133). The relaxed volume is 4.3% smaller. In the measured cell, the relaxed fractional coordinates put every atom but H within 0.05 Å of its measured place, and every H within 0.19 Å. A measured place of H is often rough, above all where it was found with X-rays, which hardly see H and put it too near the atom that it is bonded to.", "Measured: volume 9.59 Å³/atom (150 K, diffraction)."], "structure": {"cell": {"a": 3.737, "b": 5.561, "c": 8.627, "alpha": 99.93, "beta": 98.71, "gamma": 90.98}, "sites": [["N", "2i", 0.0082, 0.1938, 0.8265], ["H", "2i", 0.0156, 0.6238, 0.1314], ["H", "2i", 0.1035, 0.2311, 0.5422], ["H", "2i", 0.1828, 0.5333, 0.3853], ["H", "2i", 0.2594, 0.1741, 0.7922], ["H", "2i", 0.3655, 0.7871, 0.537], ["Cu", "1a", 0, 0, 0], ["C", "2i", 0.1669, 0.7284, 0.4301], ["O", "2i", 0.2524, 0.8676, 0.3142], ["Cl", "2i", 0.4593, 0.2768, 0.1359]], "relaxed_in": "r²SCAN+rVV10", "before_relaxation": {"source": "a measured one from the Crystallography Open Database", "space_group": "P-1", "cell": {"a": 3.787, "b": 5.683, "c": 8.708, "alpha": 99.85, "beta": 98.56, "gamma": 91.57}, "sites": [["N", "2i", 0.0096, 0.1911, 0.8272], ["H", "2i", 0.0093, 0.6561, 0.1316], ["H", "2i", 0.0633, 0.2427, 0.5499], ["H", "2i", 0.1814, 0.5591, 0.3834], ["H", "2i", 0.2242, 0.1795, 0.7973], ["H", "2i", 0.3438, 0.7669, 0.5205], ["Cu", "1a", 0, 0, 0], ["C", "2i", 0.172, 0.7258, 0.426], ["O", "2i", 0.2531, 0.8666, 0.3121], ["Cl", "2i", 0.4568, 0.2701, 0.1335]]}}, "notes_on_the_results": {"notes": ["DFT reaches this structure both by itself and after a learned potential has taken the relaxation's first steps. No distortion of lower symmetry was looked for, except any that an order of spins or orbitals brings, so the crystal may be unstable against one.", "Through its 4 Cl, Cu shares edges with 2 Cu. That count leaves out N, C and O.", "The strongest bonds, judged by their lengths, form chains, and the shortest contact between those is H–H at 2.37 Å. Between atoms other than H it is C–C at 3.30 Å.", "The relaxed crystal is itself among the listed phases, and the Materials Project or the COD lists a sample in its space group."]}, "run_times": {"relaxation_and_ground_state": ["The learned potential PET-MAD, first guess at the structure, which DFT may not use (19 atoms): 20 s on 4 vCPUs (AMD EPYC).", "r²SCAN+rVV10 single point, 15 runs (spin-polarised): from 6 s (19 atoms, 64 k-points, light settings) to 16 s (76 atoms, 18 k-points, light settings) on 16 vCPUs (AMD EPYC), summing to 2.3 min.", "r²SCAN+rVV10 single point (19 atoms, 56 k-points, light settings): 9 s on 4 vCPUs (AMD EPYC).", "r²SCAN+rVV10 relaxation, 5 runs (spin-polarised): from 13 s (19 atoms, 36 k-points, 8 steps) to 44 s (38 atoms, 120 k-points, 6 steps) on 16 vCPUs (AMD EPYC), summing to 2.0 min.", "r²SCAN+rVV10 single point with band energies, 2 runs (38 atoms, 120 k-points, spin-polarised): 29 s (bands at 52 k-points) and 40 s (bands at 128 k-points) on 16 vCPUs (AMD EPYC).", "Together these used 89 vCPU-minutes."]}}